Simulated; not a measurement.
{"material": "amorphous Ge₃₁Se₄₆S₂₃", "family": "infrared chalcogenide glasses", "design": {"base": "Se", "second": "Ge", "second_percent": 31, "third": "S", "third_percent": 23, "fourth": null, "fourth_percent": 0}, "nominal_atomic_percent": {"Ge": 31.0, "S": 23.0, "Se": 46.0}, "method": "One cell of this glass, which learned potentials quenched from the melt and DFT then relaxed. One cell's values scatter about the glass's. The melts were cooled under a load, which was chosen to bring six trial glasses near their measured densities. So fast a quench leaves more disorder than a real glass has, and the composition may really crystallise or unmix. VASP then calculated the cells in r²SCAN+rVV10 at one k-point, without spin. A cell counts as relaxed if no force is over 0.15 eV/Å. A learned potential proposes how the ions follow a strain or a field, and directions in which it slides are pinned. That can leave one cell's modulus a fifth too high. The moduli are Voigt's averages, an upper bound. Neighbours are counted within 0.4 Å of the sum of their covalent radii but not across four-membered rings, and their means are over the atoms. The mean bond length averages each kind of bond's median. The formation energy is from the elements' crystals and molecules, whose runs had their own cutoff and k-meshes, with no correction. The electrons' responses are plain r²SCAN's. The spectrum is of independent electrons on a finer mesh, with the empty bands raised by HSE06's shift. Tauc's line is fitted where α is 100,000 to 400,000 per cm. The index is at 1550 nm, from that spectrum alone. The index leaves out the defects' absorption, below the Tauc gap or under 0.25 eV in r²SCAN. A nearly gapless cell's index can be a fifth from the others'.", "check_against_measurements": {"summary": "Against measurements on chalcogenide films and glasses, this method's mean error, and its root-mean-square error in a change, were: density 3% low and 4% (32 cases, and 1 with no value); Young's modulus 14% low and 20% (32 cases); index 7% high and 11% (18 cases); dielectric constant κ 4% high and 24% (8 cases, and 2 with no value); Tauc gap 22% low and 29% (27 cases). Over amorphous materials of all sorts, they were 1% high and 2% for 50 bond lengths, and 1% high and 13% for 53 coordination numbers. Between like materials the Tauc gap did no better than predicting no change. There were too few cases to judge dielectric constant κ. No formation energy or thermal conductivity was compared.", "properties": {"density": {"bar": "met", "least_change_taken_as_resolved": "10%"}, "Young's modulus": {"bar": "missed, with an error in a change of 20%, against a bar of 13% and 44% for predicting no change", "least_change_taken_as_resolved": "22%"}, "refractive index": {"bar": "missed, with an error in a change of 11%, against a bar of 3.5% and 22% for predicting no change", "least_change_taken_as_resolved": "13%"}, "mean bond length": {"bar": "missed, with an error in a change of 2.7% among films, against a bar of 2% and 22% for predicting no change", "least_change_taken_as_resolved": "4%"}, "mean coordination number": {"bar": "missed, with an error in a change of 13% (15% among films), against a bar of 10% and 69% for predicting no change", "least_change_taken_as_resolved": "17%"}}, "failed": {"Tauc gap, between like materials": "an error in a change of 29%, against a bar of 9% and 24% for predicting no change"}}, "atoms_in_the_cell": {"Ge": 31, "S": 23, "Se": 46}, "density_g_per_cm3": 3.292, "youngs_modulus_gpa": 10.408, "mean_coordination": 2.62, "mean_bond_length_angstrom": 2.322, "formation_energy_ev_per_atom": -0.221, "bulk_modulus_gpa": 8.402, "shear_modulus_gpa": 4.023, "failures": [], "structure_from_the_learned_potential": {"cubic_cell_side_angstrom": 14.89, "positions_angstrom": {"Ge": [[1.351, 1.788, 0.834], [10.136, 4.082, 2.735], [0.227, 6.921, 13.462], [7.186, 6.828, 5.746], [10.795, 11.799, 13.829], [10.015, 4.659, 10.652], [14.544, 2.018, 8.437], [5.102, 0.271, 5.455], [12.374, 6.724, 12.281], [7.409, 2.475, 1.062], [12.773, 13.23, 4.462], [8.673, 10.669, 11.287], [4.323, 11.938, 6.78], [0.559, 8.002, 7.842], [1.589, 5.481, 1.648], [5.858, 9.358, 13.014], [14.626, 0.131, 2.79], [8.379, 7.187, 12.226], [4.604, 0.607, 0.435], [3.066, 8.854, 12.341], [1.026, 4.572, 7.691], [10.472, 6.088, 4.992], [10.958, 1.862, 9.022], [10.045, 4.514, 14.245], [5.822, 9.58, 5.933], [12.716, 13.986, 7.897], [2.252, 10.532, 9.496], [1.771, 6.581, 4.863], [6.043, 3.566, 6.486], [11.468, 11.253, 1.849], [10.245, 13.641, 10.564]], "S": [[4.918, 8.699, 11.111], [0.567, 5.14, 3.608], [9.432, 0.787, 10.222], [1.466, 3.897, 0.076], [9.186, 6.611, 6.714], [6.528, 11.636, 6.5], [12.573, 12.275, 6.481], [4.03, 9.522, 14.267], [1.729, 10.515, 11.685], [3.676, 10.151, 5.622], [14.598, 6.123, 8.607], [6.492, 4.989, 4.762], [7.85, 0.602, 14.846], [13.748, 5.171, 13.061], [0.551, 8.29, 5.616], [12.921, 2.312, 9.984], [10.868, 12.644, 3.463], [2.614, 0.565, 14.343], [7.942, 5.26, 11.237], [9.788, 3.717, 8.662], [7.019, 7.66, 13.9], [12.366, 13.277, 9.99], [11.47, 3.899, 0.925]], "Se": [[6.122, 0.494, 13.487], [5.099, 2.661, 1.522], [12.844, 12.048, 0.092], [7.834, 1.924, 6.328], [12.509, 7.202, 5.354], [4.05, 12.008, 9.161], [9.418, 10.999, 0.697], [7.086, 8.628, 4.176], [4.775, 13.681, 2.014], [10.807, 3.254, 12.416], [0.087, 14.654, 7.959], [6.386, 14.412, 3.511], [13.711, 8.625, 12.55], [1.573, 3.019, 9.389], [13.899, 9.564, 8.679], [10.874, 10.238, 12.068], [1.73, 1.381, 3.122], [8.243, 8.562, 10.328], [11.265, 3.848, 4.786], [12.964, 0.703, 4.369], [7.764, 4.537, 14.819], [0.508, 7.447, 0.842], [3.223, 13.77, 5.798], [10.076, 13.849, 12.918], [8.682, 12.203, 9.507], [11.489, 6.446, 10.141], [11.156, 0.657, 7.028], [9.412, 6.337, 2.879], [6.633, 0.174, 7.283], [2.927, 5.491, 6.639], [3.33, 7.681, 3.455], [12.629, 9.376, 2.648], [2.231, 6.638, 12.275], [10.379, 6.94, 13.757], [0.441, 11.363, 8.234], [2.71, 8.341, 8.75], [14.741, 12.682, 3.243], [8.699, 2.245, 2.983], [14.092, 0.839, 0.59], [5.687, 4.486, 8.501], [14.435, 3.236, 6.409], [4.182, 2.427, 5.442], [5.901, 7.769, 7.475], [11.718, 9.314, 4.85], [7.072, 11.377, 12.908], [3.877, 5.843, 2.121]]}}, "structure_relaxed_by_dft": {"cubic_cell_side_angstrom": 14.948, "positions_angstrom": {"Ge": [[1.289, 1.865, 0.953], [10.146, 4.117, 2.744], [0.269, 6.928, 13.496], [7.183, 6.826, 5.785], [10.886, 11.714, 13.855], [10.079, 4.667, 10.688], [14.541, 2.047, 8.343], [5.198, 0.283, 5.555], [12.476, 6.716, 12.288], [7.443, 2.499, 0.995], [12.728, 13.255, 4.474], [8.785, 10.672, 11.238], [4.374, 11.991, 6.84], [0.559, 8.063, 7.835], [1.609, 5.58, 1.656], [5.943, 9.372, 12.983], [14.565, 0.204, 2.867], [8.492, 7.219, 12.246], [4.572, 0.661, 0.568], [3.133, 8.844, 12.373], [1.022, 4.606, 7.639], [10.494, 6.089, 5.051], [10.94, 1.833, 9.073], [10.125, 4.564, 14.303], [5.865, 9.604, 6.01], [12.699, 14.029, 7.896], [2.262, 10.563, 9.543], [1.785, 6.655, 4.874], [6.056, 3.605, 6.514], [11.541, 11.193, 1.849], [10.321, 13.67, 10.623]], "S": [[4.97, 8.642, 11.108], [0.566, 5.229, 3.607], [9.495, 0.777, 10.393], [1.564, 3.938, 0.127], [9.187, 6.609, 6.765], [6.581, 11.684, 6.571], [12.528, 12.296, 6.501], [4.135, 9.555, 14.271], [1.785, 10.511, 11.749], [3.719, 10.217, 5.663], [14.673, 6.167, 8.595], [6.483, 5.004, 4.764], [7.815, 0.591, 14.846], [13.844, 5.169, 13.109], [0.563, 8.377, 5.612], [12.948, 2.297, 9.942], [10.857, 12.585, 3.445], [2.555, 0.593, 14.563], [8.01, 5.292, 11.263], [9.74, 3.678, 8.732], [7.142, 7.725, 13.922], [12.448, 13.349, 10.024], [11.529, 3.97, 0.951]], "Se": [[6.001, 0.392, 13.618], [5.152, 2.753, 1.525], [12.914, 12.008, 0.089], [7.886, 2.0, 6.345], [12.531, 7.203, 5.428], [4.094, 12.0, 9.232], [9.511, 10.873, 0.648], [7.112, 8.646, 4.235], [4.688, 13.862, 2.196], [10.936, 3.318, 12.47], [0.001, 14.743, 7.808], [6.431, 14.517, 3.589], [13.832, 8.61, 12.509], [1.532, 2.998, 9.306], [13.95, 9.614, 8.696], [10.987, 10.223, 12.026], [1.59, 1.483, 3.263], [8.316, 8.551, 10.314], [11.239, 3.824, 4.81], [12.814, 0.682, 4.381], [7.828, 4.579, 14.834], [0.494, 7.52, 0.807], [3.291, 13.879, 5.951], [10.119, 13.772, 12.984], [8.789, 12.248, 9.489], [11.576, 6.433, 10.151], [11.028, 0.57, 7.105], [9.449, 6.384, 2.926], [6.759, 0.208, 7.348], [2.947, 5.526, 6.629], [3.339, 7.785, 3.483], [12.765, 9.392, 2.715], [2.305, 6.622, 12.363], [10.493, 6.985, 13.777], [0.418, 11.45, 8.358], [2.711, 8.386, 8.751], [14.727, 12.798, 3.273], [8.725, 2.259, 2.928], [14.071, 0.959, 0.667], [5.687, 4.58, 8.502], [14.437, 3.316, 6.346], [4.215, 2.414, 5.489], [5.87, 7.744, 7.512], [11.784, 9.329, 4.895], [7.169, 11.39, 12.839], [3.892, 5.969, 2.108]]}}, "run_times": ["melt and quench on a learned NEP in LAMMPS, and an anneal on PET-MAD-S 1.6, 6 runs (100 atoms): 775 to 872 s each on 4 vCPUs (AMD EPYC).", "r²SCAN+rVV10 relaxation in VASP, 6 runs (100 atoms): 396 to 4,113 s each on 16 vCPUs (AMD EPYC, Intel Xeon).", "r²SCAN response to a field in VASP, 4 runs (100 atoms): 1,094 to 3,091 s each on 16 vCPUs (AMD EPYC, Intel Xeon).", "r²SCAN+rVV10 force constants in VASP, 3 runs (100 atoms): 518 to 1,166 s each on 16 vCPUs (AMD EPYC, Intel Xeon).", "r²SCAN+rVV10 elastic constants in VASP, 5 runs (100 atoms): 1,101 to 2,342 s each on 16 vCPUs (AMD EPYC, Intel Xeon).", "HSE06 levels in VASP, 4 runs (100 atoms): 143 to 276 s each on 16 vCPUs (AMD EPYC, Intel Xeon).", "r²SCAN optical spectrum in VASP, 4 runs (100 atoms): 447 to 674 s each on 16 vCPUs (AMD EPYC).", "r²SCAN+rVV10 force constants in VASP, with no result: 335 s on 16 vCPUs (AMD EPYC).", "r²SCAN+rVV10 elastic constants in VASP, with no result: 337 s on 16 vCPUs (AMD EPYC)."]}